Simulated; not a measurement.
{"formula": "ScMn5Al7", "space_group": "Imm2", "property": "Bader charges", "method": {"name": "r²SCAN, with Bader's analysis of the density", "program": "our DFT code", "known_error": "In our tests on over 100 crystals, our DFT code's and VASP's mean charges of an element differed by 0.01 e in the median, and by about 0.3 e at most, in perchlorates, where our DFT code's match a calculation with all the electrons."}, "notes": ["Sites are numbered by element in the order of the structure's list, and are given only where an element's atoms differ by 0.05 e or more.", "A range is over the atoms of one site, which the magnetic order or its distortion makes unlike.", "A Bader charge is not an oxidation state: in a salt it's usually smaller, and in an alloy it also counts how the atoms share the space.", "Our own script averages the atoms' charges, and gives any maximum of the density on a bond between two like atoms of a non-metal or metalloid to those atoms.", "Electrons between the atoms, as in an electride, count as an atom's unless the density has a maximum there.", "The remaining notes are on the crystal's structure and ground state.", "r²SCAN can give a metal moments that are too large, or that the real one lacks, and can choose the wrong order.", "r²SCAN's large moments on Mn made several metals' volumes over 5% too large in our tests."], "caution": "The crystal's structure or ground state is in some doubt; see the notes after the results.", "structure": {"cell": {"a": 5.121, "b": 8.752, "c": 8.766}, "sites": [["Sc", "2a", 0, 0, 0], ["Mn", "2b", 0, 0.5, 0.2622], ["Mn", "8e", 0.2448, 0.2487, 0.7462], ["Al", "2a", 0, 0, 0.333], ["Al", "2a", 0, 0, 0.6502], ["Al", "2b", 0, 0.5, 0.7201], ["Al", "4d", 0, 0.2893, 0.4907], ["Al", "4d", 0, 0.3404, 0.0004]], "relaxed_in": "r²SCAN", "starting_structure": "a calculated one from the Alexandria database"}, "values": {"mean_charges_e": {"Sc": 1.53, "Mn": -0.9, "Al": 0.42}, "charges_of_unlike_sites_e": {"Mn1": -0.34, "Mn2": {"from": -1.11, "to": -0.96}, "Al1": 0.4, "Al2": 0.43, "Al3": 0.3, "Al4": 0.48, "Al5": 0.43}, "mean_basin_volumes_Å3": {"Sc": 12.1, "Mn": 17.5, "Al": 13.9}}, "ground_state": {"method": "r²SCAN", "program": "our DFT code", "energy_above_hull_meV_per_atom": 74, "magnetic_order": "antiferromagnetic"}, "notes_on_the_results": {"notes": ["The remaining notes are on the crystal's structure and ground state.", "In its magnetic order, a distortion strains the crystal by up to 0.5% and shifts atoms by up to 0.06 Å, which is averaged out in the structure that is given."]}, "run_times": {"this_property": ["Our DFT code, r²SCAN single point with Bader charges (26 atoms, 288 k-points, spin-polarised): 4.5 min on 16 vCPUs (AMD EPYC)."]}}